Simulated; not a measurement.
{"formula": "NiGe4", "space_group": "I4/mmm", "property": "relaxed structure and formation energy", "method": {"name": "r²SCAN", "program": "dft", "known_error": "On alloys and other crystals with few anions or none in our tests, it missed measured formation enthalpies by 0.05 eV per atom and volumes by 1.5% on average. Its competing phases and elements may have used one too. Put on one zero, their energies agreed within 0.13 meV per atom in nine of ten, but about one magnetic run in fifty ended in another state."}, "notes": ["A learned potential took the relaxation's first steps, and DFT finished it. No distortion of lower symmetry was looked for, except any that an order of spins or orbitals brings, so the crystal may be unstable against one.", "The hull is built from a list of measured and predicted phases of these elements, in the same method. Most of those were relaxed by a learned potential and then loosely by DFT, which in a few left the potential's cell as it was.", "In our tests the cohesive energies of 22 transition metals missed by 0.4 eV per atom on average, and a compound carries its elements' errors in proportion.", "The states at the Fermi level are averaged over about 0.1 eV.", "The formation energy is relative to ferromagnetic fcc Ni and diamond Ge.", "Our list of phases has no other structure of this formula, so none was compared."], "caution": "Some of these results are doubtful; see the notes after them.", "values": {"formation_energy_eV_per_atom": 0.088, "energy_above_hull_meV_per_atom": 194, "cohesive_energy_eV_per_atom": 3.95, "band_gap_eV": 0.0, "states_at_fermi_level_per_eV_per_atom": 0.39, "unenhanced_sommerfeld_coefficient_mJ_per_K2_per_mol_of_atoms": 0.91, "density_g_per_cm3": 6.78, "volume_Å3_per_atom": 17.1, "magnetic_order": "none", "dimensions_of_bonding": 3, "is_polar": false, "nearest_neighbours_Å": {"Ni–Ge": 2.46}, "neighbours": {"Ni": "8 Ge at 2.46 Å [cube]", "Ge": "2 Ni at 2.46 Å and 6 Ge (1 at 2.56, 4 at 2.80 and 1 at 2.91 Å)"}, "shortest_distances_of_other_pairs_Å": {"Ni–Ni": 3.95}, "lowest_mixture_of_other_formulas": [{"formula": "Ge", "share_of_atoms": 0.6}, {"formula": "NiGe", "space_group": "Pnma", "share_of_atoms": 0.4, "formation_energy_eV_per_atom": -0.263, "structure_is_from": "the Materials Project"}], "energy_above_that_mixture_meV_per_atom": 194}, "structure": {"cell": {"a": 3.954, "c": 10.934}, "sites": [["Ni", "2a", 0, 0, 0], ["Ge", "8g", 0, 0.5, 0.1331]], "relaxed_in": "r²SCAN", "before_relaxation": {"source": "a guess, made by putting other elements into a known structure and scaling its cell", "space_group": "Ccce", "origin_choice": 2, "cell": {"a": 5.915, "b": 10.476, "c": 5.889}, "sites": [["Ni", "4a", 0, 0.25, 0.25], ["Ge", "16i", 0.173, 0.125, 0.577]]}}, "notes_on_the_results": {"notes": ["The crystal's relaxation moved far from the starting structure.", "The crystal's relaxation began in space group Ccce with 10 atoms in the primitive cell, and ended within 0.03 Å of the higher symmetry of space group I4/mmm.", "No lower state came from starting with parallel or opposed spins."]}, "run_times": {"relaxation_and_ground_state": ["The learned potential PET-OMat, first guess at the structure, which DFT may not use (10 atoms): 9 s on 4 vCPUs (AMD EPYC).", "r²SCAN single point, 19 runs: from 5 s (5 atoms, 400 k-points, light settings) to 29 s (10 atoms, 560 k-points) on 4 vCPUs (AMD EPYC), summing to 4.2 min.", "r²SCAN single point, 5 runs (spin-polarised, light settings): from 10 s (20 atoms, 100 k-points) to 19 s (20 atoms, 108 k-points) on 16 vCPUs (AMD EPYC), summing to 63 s.", "r²SCAN relaxation, 2 runs (10 atoms): 10 s (240 k-points, 6 steps) and 33 s (560 k-points, 14 steps) on 16 vCPUs (AMD EPYC).", "r²SCAN relaxation (5 atoms, 512 k-points, 4 steps): 11 s on 4 vCPUs (AMD EPYC).", "r²SCAN single point with band energies (5 atoms, 512 k-points, bands at 210 k-points): 15 s on 4 vCPUs (AMD EPYC).", "Together these used 47 vCPU-minutes."]}}